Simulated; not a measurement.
{"formula": "Rb2Zn5As4", "space_group": "Cmcm", "property": "Bader charges", "method": {"name": "r²SCAN, with Bader's analysis of the density", "program": "our DFT code", "known_error": "In our tests on over 100 crystals, our DFT code's and VASP's mean charges of an element differed by 0.01 e in the median, and by about 0.3 e at most, in perchlorates, where our DFT code's match a calculation with all the electrons."}, "notes": ["A Bader charge is not an oxidation state: in a salt it's usually smaller, and in an alloy it also counts how the atoms share the space.", "Our own script averages the atoms' charges, and gives any maximum of the density on a bond between two like atoms of a non-metal or metalloid to those atoms."], "structure": {"cell": {"a": 11.647, "b": 7.105, "c": 11.745}, "sites": [["Rb", "8e", 0.2174, 0, 0], ["Zn", "4c", 0, 0.0111, 0.25], ["Zn", "8f", 0, 0.344, 0.6082], ["Zn", "8g", 0.1442, 0.3845, 0.25], ["As", "8f", 0, 0.2819, 0.0999], ["As", "8g", 0.1559, 0.7583, 0.25]], "relaxed_in": "r²SCAN", "starting_structure": "a measured one from the Crystallography Open Database"}, "values": {"mean_charges_e": {"Rb": 0.76, "Zn": 0.54, "As": -1.05}, "mean_basin_volumes_Å3": {"Rb": 24.9, "Zn": 15.5, "As": 29.0}}, "ground_state": {"method": "r²SCAN", "program": "our DFT code", "energy_above_hull_meV_per_atom": 4, "magnetic_order": "none"}, "notes_on_the_results": {"notes": ["The remaining notes are on the crystal's structure and ground state.", "At its size, the gap in r²SCAN is typically 20 to 40% too narrow, by our tests, and can be under half the real one."]}, "run_times": {"this_property": ["Our DFT code, r²SCAN single point with Bader charges (22 atoms, 96 k-points): 17 s on 16 vCPUs (AMD EPYC)."]}}